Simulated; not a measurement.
{"formula": "GdRuB2", "space_group": "Pnma", "property": "orbital make-up of the electronic states", "method": {"name": "r²SCAN, with Löwdin's projections of the states", "program": "our DFT code", "known_error": "In our tests on 61 crystals, our DFT code and VASP agreed within 0.05 eV on a centre and 1 point on a share nine times in ten, but another choice of orbitals often changes a share by 10 to 60% of itself, and typically moves a centre by 0.1 eV, or by 0.3 for an early metal's d and 0.7 for a metal's p."}, "notes": ["Our DFT code projects the states on free atoms' orbitals, made orthogonal by Löwdin's method, and our own script averages over energy, so counts and shares are approximate.", "A shell's centre is the mean energy of the middle 80% of its filled states, over all its element's atoms, and its marks are the means around their 10% and 90% points. Its count includes its share of the bonds, so a formally empty shell has one too.", "r²SCAN puts Gd's filled 4f states about 3 eV too high, and its empty ones too low.", "Energies are from the Fermi level, and states are counted down to −12 eV, or −17 for Gd 5d and B 2p. A shell may have gaps between its marks, so its centre is a mean and needn't be a level. Weight in a distant band can pull a mark far out, and the centre too.", "Densities of states are of both spins, and are converged to about 5%, except beside narrow peaks and in dips. Those at the Fermi level are averaged over about 0.1 eV, so beside a steep edge they take in its tail.", "The rest of the states lies in shells that aren't named, such as most elements' outer s, or in no orbital, as between the atoms. Most metals' empty p shells aren't projected on, so their neighbours' counts and shares take in part of that weight.", "The d shell of Gd is wide enough to take in part of the neighbours' states, so its weight in the filled states and at the Fermi level can be too high.", "These states are calculated without spin–orbit coupling, which would split Gd 4f.", "The remaining notes are on the crystal's structure and ground state.", "r²SCAN can give a metal moments that are too large, or that the real one lacks, and can choose the wrong order."], "values": {"filled_shells": {"Gd 5d": {"electrons_per_atom": 2.1, "centre_eV": -2.84, "lower_mark_eV": -7.6, "upper_mark_eV": -0.6}, "Gd 4f": {"electrons_per_atom": 7.1, "centre_eV": -4.33, "lower_mark_eV": -4.5, "upper_mark_eV": -4.1}, "Ru 4d": {"electrons_per_atom": 7.1, "centre_eV": -2.69, "lower_mark_eV": -5.5, "upper_mark_eV": -0.8}, "B 2p": {"electrons_per_atom": 2.4, "centre_eV": -3.83, "lower_mark_eV": -8.1, "upper_mark_eV": -0.9}}, "states_at_the_fermi_level_per_eV_per_atom": 0.57, "mean_states_per_eV_per_atom_in_ranges_from_the_fermi_level": {"−1.5 to 0 eV": 0.54, "−0.3 to 0 eV": 0.6, "0 to 0.3 eV": 0.48, "0 to 1.5 eV": 0.26}, "shares_at_the_fermi_level_percent": {"Ru 4d": 47, "B 2p": 25, "Gd 5d": 18, "Gd 4f": 2, "the rest": 7}, "states_at_the_fermi_level_per_eV_per_atom_of_its_element": {"Gd 5d": 0.42, "Gd 4f": 0.049, "Ru 4d": 1.07, "B 2p": 0.29}}, "structure": {"cell": {"a": 5.913, "b": 5.338, "c": 6.404}, "sites": [["Gd", "4c", 0.0089, 0.25, 0.1607], ["Ru", "4c", 0.1852, 0.25, 0.6857], ["B", "8d", 0.126, 0.5856, 0.4606]], "relaxed_in": "r²SCAN", "starting_structure": "a calculated one from the Open Quantum Materials Database"}, "ground_state": {"method": "r²SCAN", "program": "our DFT code", "energy_above_hull_meV_per_atom": 11, "magnetic_order": "ferromagnetic"}, "notes_on_the_results": {"notes": ["Within 1.5 eV of the Fermi level the density of states, per eV and atom and averaged over about 0.1 eV, is highest (0.76) at −0.90 eV. Within 1.5 eV of the Fermi level it is lowest (0.086) at +0.85 eV."]}, "run_times": {"this_property": ["Our DFT code, r²SCAN single point with density of states (16 atoms, 252 k-points, 1,320-point k-mesh for the density of states, spin-polarised): 92 s on 16 vCPUs (AMD EPYC)."]}}